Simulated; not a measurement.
{"formula": "FeRh2", "space_group": "Cm", "property": "band gap", "method": {"name": "HSE06, without phonons or spin–orbit coupling", "program": "dft", "known_error": "In our tests HSE06 closed several narrow gaps, of up to 0.3 eV, and an optical one of 0.75 eV. A zero can also be false where the real crystal has a lower symmetry."}, "notes": ["The remaining notes are on the crystal's structure and ground state.", "r²SCAN puts the magnetic metals Cr, Fe and Co too low in energy beside many of their compounds, so one that has been made can seem unstable, most of all where that element is among its competing phases.", "r²SCAN can give a metal moments that are too large, or that the real one lacks, and can choose the wrong order."], "caution": "The crystal's structure or ground state is in some doubt; see the notes after the results.", "values": {"band_gap_eV": 0.0}, "structure": {"cell": {"a": 9.697, "b": 2.696, "c": 6.333, "beta": 104.7}, "sites": [["Fe", "2a", 0, 0, 0], ["Fe", "2a", 0.3301, 0, 0.6748], ["Rh", "2a", 0.049, 0, 0.6208], ["Rh", "2a", 0.3885, 0, 0.2808], ["Rh", "2a", 0.6666, 0, 0.3402], ["Rh", "2a", 0.7249, 0, 0.9459]], "relaxed_in": "r²SCAN", "starting_structure": "a calculated one from the Alexandria database"}, "ground_state": {"method": "r²SCAN", "program": "dft", "energy_above_hull_meV_per_atom": 73, "band_gap_eV": 0.0, "magnetic_order": "antiferromagnetic"}, "notes_on_the_results": {"notes": ["The remaining notes are on the crystal's structure and ground state.", "Another structure of this formula, one from Alexandria in space group Cmmm, lies 13 meV per atom below the crystal."]}, "run_times": {"this_property": ["HSE06 single point with band energies (12 atoms, 120 k-points, bands at 15 k-points, spin-polarised): 7.0 min on 16 vCPUs (Intel Xeon).", "HSE06 single point (12 atoms, 120 k-points, spin-polarised): 1.9 min on 16 vCPUs (Intel Xeon).", "Together these used 2.4 vCPU-hours."]}}